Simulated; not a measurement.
{"material": "amorphous SiO₂/largely crystalline HfO₂ with an oxide layer of 75% Y and 25% Li", "family": "dipole layers between amorphous silica and largely crystalline hafnia", "design": {"dopant": "Li", "codopant": "Y", "share": 75}, "added_cations_1e14_per_cm2": {"Li": 1.81, "Y": 5.44}, "method": "Learned potentials made this structure. NEP89 quenched the two films, and PET-MAD relaxed them, and then, with every mass set to 25 u, melted the middle of the stack at 5000 K, held it at 3200 K for 4.5 ps, cooled it to 1400 K in 9 ps and then to 100 K, and relaxed it. r²SCAN at 500 eV (PAW, Γ point, dipole correction) then relaxed it for up to 12 steps, towards 0.12 eV/Å. Atoms tagged 0 stayed where the potentials put them, and those tagged 2 moved as one body. The undoped stacks' and crystalline oxides' values were calculated beforehand in the DFT code, with the same PAW files. A threshold shift is the vacuum step of a blank, which is the same stack with a layer of HfO₂, less this stack's.", "check_against_measurements": "This method missed its check: for six elements, differences between mean shifts were 0.32 V off, where 0.25 was allowed and predicting no change gives 0.44. That supports a large change's direction, and not its size. The other quantities are unchecked. No measured shift was compared for Li. Measured with Y alone, in other stacks: −0.14 V for 0.1 nm of its oxide, and −0.22 V for 0.7 nm (Zheng et al., IEEE Transactions on Electron Devices, 2022).", "limits": "There is no silicon channel, gate metal or fixed charge, and the layer was put at the interface by hand. The potentials have no explicit long-range electrostatics. PET-MAD's energies favour large dipoles more than r²SCAN's do, so it probably exaggerates differences between layers. The slab's free faces can set its gap. The melt's height is fixed by an assumed volume for each oxide, which the added thickness mostly repeats.", "note": "This is one small glass. Its step scatters from glass to glass by 0.6 to 1.2 V, depending on the layer, so only the mean of many is a prediction. A state's shares are as the DFT code divides it among the atoms, and another division would give other shares.", "zero_of_the_shifts": "The blank only adds HfO₂ to HfO₂, which should shift nothing, yet its vacuum step lies 0.26 ± 0.05 V from that of the stack with no layer, for an unknown cause. So the zero of these shifts is unsure by about that much, and those from the blank were mostly more negative than the measured ones.", "threshold_shift_of_all_cells_V": {"mean": -0.529, "standard_error": 0.073, "cells": 128, "mean_from_the_stack_with_no_layer": -0.265}, "r2SCAN": {"vacuum_step_hafnia_less_silica_eV": -0.672, "slab_gap_eV": 4.176, "highest_filled_state_shares": {"Si": 0.0, "O": 0.95, "Hf": 0.05, "Y": 0.0, "Li": 0.0}, "lowest_empty_state_shares": {"Si": 0.0, "O": 0.45, "Hf": 0.52, "Y": 0.02, "Li": 0.01}, "threshold_shift_V": -0.954, "largest_force_left_eV_per_angstrom": 0.089, "dopants": {"Li": {"effective_coordination_number": 3.24, "oxygen_bond_angstrom": 2.041, "share_of_its_oxygens_on_Si": 0.43, "share_of_its_oxygens_on_Hf": 1.0}, "Y": {"effective_coordination_number": 5.06, "oxygen_bond_angstrom": 2.236, "share_of_its_oxygens_on_Si": 0.62, "share_of_its_oxygens_on_Hf": 0.69}}, "Si_O_Si_bridges": 36, "oxygens_on_one_Si": 23, "O_O_bonds": 0}, "structure_from_the_learned_potentials": {"cell_angstrom": [10.5, 10.5, 29.0], "elements": "Si Si O O Si O O Si O Si Si Si O O O O Si Si O O O O Si O O O O O Si O Si O O O O O Si O Si O Si O O O O O O O O O Si O Si Si Si Si O Si O O O O O Si Si O O O O O O Si O O O O O O Hf O O O O O Hf O O Hf O Hf O O Hf O O O Hf Hf O Hf Hf O O Hf O O O O Hf Hf O Hf Hf Hf O O O O Hf O O O O O O O Hf O Hf Hf O O Hf O O O O Hf Hf Hf O Hf O O O O O Y Y O Y O Li O O Li Y O Y O Y O", "tags": "100111101110010111010010101001011010100111000111111010001110000100111010112212212112222221111121121222211212222121211112221111112122212121211122111111111111111111", "positions_angstrom": [[5.288, 1.24, 11.936], [10.06, 7.42, 6.395], [2.42, 7.739, 7.533], [3.638, 8.005, 9.838], [8.768, 2.488, 11.245], [0.849, 3.294, 9.717], [6.579, 4.974, 10.615], [6.4, 3.985, 6.941], [6.099, 0.149, 11.043], [2.307, 0.052, 12.127], [8.454, 8.704, 13.889], [7.18, 6.887, 6.088], [9.618, 8.591, 7.446], [5.712, 1.558, 13.46], [2.889, 2.609, 8.457], [8.549, 4.522, 14.244], [1.172, 2.527, 11.106], [7.897, 4.907, 9.608], [6.654, 5.325, 5.998], [2.32, 3.012, 12.054], [2.307, 5.9, 5.737], [6.117, 7.909, 5.358], [5.247, 4.206, 11.118], [0.992, 3.598, 6.931], [4.091, 4.524, 10.048], [8.722, 7.001, 5.529], [8.062, 7.288, 14.619], [6.251, 1.048, 8.505], [8.091, 9.01, 7.811], [5.283, 2.573, 11.049], [3.432, 8.661, 8.383], [0.48, 9.285, 9.627], [2.142, 9.042, 11.685], [0.709, 1.144, 8.379], [8.821, 3.813, 10.357], [4.889, 4.062, 7.511], [2.612, 0.833, 16.992], [2.571, 5.163, 8.212], [4.986, 8.916, 5.983], [1.756, 0.881, 10.716], [1.398, 10.467, 9.209], [10.266, 2.21, 11.809], [0.806, 8.001, 5.491], [0.138, 6.085, 7.156], [6.625, 2.439, 6.36], [8.659, 0.857, 17.851], [2.693, 6.158, 14.319], [5.988, 3.904, 15.107], [3.014, 9.966, 17.825], [8.686, 6.287, 9.674], [2.771, 7.631, 11.164], [2.778, 10.134, 8.376], [9.908, 4.003, 15.052], [1.266, 2.675, 8.266], [3.678, 4.028, 8.577], [6.469, 0.862, 6.88], [1.499, 6.698, 11.01], [3.69, 7.368, 13.96], [7.816, 2.567, 12.516], [7.447, 4.266, 8.14], [7.717, 10.283, 6.824], [4.834, 8.659, 7.589], [3.55, 8.438, 5.296], [7.084, 0.392, 9.77], [1.484, 5.181, 6.986], [7.299, 7.582, 7.574], [3.863, 0.472, 12.31], [7.786, 9.472, 9.332], [9.14, 8.458, 12.479], [5.354, 0.035, 5.955], [3.878, 7.332, 12.343], [2.321, 7.546, 5.918], [9.839, 3.285, 18.83], [7.472, 4.326, 20.052], [3.57, 4.297, 23.653], [6.016, 7.792, 23.7], [7.058, 6.296, 17.226], [6.335, 6.04, 21.888], [7.452, 0.792, 22.168], [4.163, 4.192, 18.512], [3.614, 6.036, 21.692], [2.322, 7.648, 20.008], [7.566, 7.979, 20.04], [8.869, 9.539, 21.691], [7.453, 4.291, 22.174], [8.823, 7.792, 23.649], [3.569, 0.792, 23.643], [2.204, 7.789, 22.17], [6.01, 0.787, 23.693], [1.091, 9.358, 14.943], [7.406, 0.734, 20.012], [3.827, 1.323, 16.002], [1.967, 9.514, 19.455], [5.989, 9.49, 16.604], [8.817, 0.794, 23.645], [3.285, 6.672, 17.215], [1.784, 5.616, 16.171], [10.117, 6.039, 23.277], [4.726, 1.73, 18.58], [2.204, 4.291, 22.174], [4.869, 9.538, 23.272], [6.334, 2.542, 21.886], [1.089, 9.54, 21.89], [4.978, 3.072, 16.928], [0.821, 7.51, 15.819], [6.014, 4.287, 23.704], [6.83, 3.264, 17.689], [8.863, 2.545, 21.692], [4.866, 6.038, 23.28], [2.2, 0.792, 22.173], [3.614, 2.548, 21.694], [7.162, 6.156, 19.23], [7.455, 7.789, 22.174], [3.194, 2.592, 19.491], [1.085, 6.039, 21.883], [0.083, 9.594, 19.168], [6.65, 1.342, 15.832], [10.156, 4.999, 16.334], [7.411, 2.618, 14.467], [8.821, 4.297, 23.65], [3.617, 9.537, 21.688], [1.084, 2.54, 21.883], [2.348, 0.83, 20.142], [9.231, 6.238, 18.789], [2.108, 4.318, 20.105], [1.408, 0.202, 13.424], [7.973, 2.553, 19.057], [8.38, 8.794, 17.604], [10.116, 9.539, 23.279], [0.028, 4.975, 19.503], [0.766, 7.788, 23.7], [0.76, 0.792, 23.702], [4.866, 2.54, 23.279], [9.322, 2.504, 15.424], [0.764, 4.288, 23.7], [1.336, 5.598, 18.199], [3.573, 7.79, 23.642], [8.65, 9.637, 19.413], [10.115, 2.54, 23.277], [3.304, 5.975, 19.152], [5.183, 6.762, 19.097], [7.852, 10.265, 16.315], [6.34, 9.538, 21.88], [8.863, 6.042, 21.692], [9.504, 9.429, 15.031], [3.159, 8.82, 14.545], [8.314, 1.305, 10.235], [3.088, 3.997, 13.796], [10.052, 7.637, 10.637], [4.982, 4.695, 12.636], [6.652, 5.666, 13.952], [5.146, 7.145, 14.667], [5.542, 0.37, 19.496], [1.272, 0.302, 16.206], [3.314, 4.124, 15.986], [10.354, 1.924, 17.235], [5.273, 7.489, 16.956], [2.055, 2.087, 17.86], [5.088, 10.406, 14.791], [0.933, 4.126, 14.491], [9.174, 6.966, 16.612], [7.236, 9.755, 14.172]]}, "structure_after_r2SCAN": {"cell_angstrom": [10.5, 10.5, 29.0], "elements": "Si Si O O Si O O Si O Si Si Si O O O O Si Si O O O O Si O O O O O Si O Si O O O O O Si O Si O Si O O O O O O O O O Si O Si Si Si Si O Si O O O O O Si Si O O O O O O Si O O O O O O Hf O O O O O Hf O O Hf O Hf O O Hf O O O Hf Hf O Hf Hf O O Hf O O O O Hf Hf O Hf Hf Hf O O O O Hf O O O O O O O Hf O Hf Hf O O Hf O O O O Hf Hf Hf O Hf O O O O O Y Y O Y O Li O O Li Y O Y O Y O", "tags": "100111101110010111010010101001011010100111000111111010001110000100111010112212212112222221111121121222211212222121211112221111112122212121211122111111111111111111", "positions_angstrom": [[5.269, 1.178, 11.906], [10.06, 7.42, 6.395], [2.42, 7.739, 7.533], [3.658, 8.008, 9.83], [8.77, 2.452, 11.223], [0.855, 3.271, 9.728], [6.579, 4.918, 10.61], [6.4, 3.985, 6.941], [6.139, 0.123, 11.031], [2.293, -0.033, 12.094], [8.499, 8.588, 13.832], [7.18, 6.887, 6.088], [9.618, 8.591, 7.446], [5.654, 1.466, 13.445], [2.889, 2.609, 8.457], [8.576, 4.369, 14.23], [1.171, 2.471, 11.101], [7.896, 4.884, 9.614], [6.654, 5.325, 5.998], [2.358, 2.903, 12.019], [2.307, 5.9, 5.737], [6.117, 7.909, 5.358], [5.247, 4.157, 11.111], [0.992, 3.598, 6.931], [4.093, 4.512, 10.049], [8.722, 7.001, 5.529], [8.108, 7.155, 14.522], [6.251, 1.048, 8.505], [8.091, 9.01, 7.811], [5.255, 2.523, 11.03], [3.432, 8.661, 8.383], [0.494, 9.233, 9.578], [2.106, 8.943, 11.688], [0.709, 1.144, 8.379], [8.825, 3.795, 10.364], [4.889, 4.062, 7.511], [2.664, 0.592, 16.936], [2.571, 5.163, 8.212], [4.986, 8.916, 5.983], [1.713, 0.81, 10.703], [1.383, 10.445, 9.189], [10.262, 2.182, 11.809], [0.806, 8.001, 5.491], [0.138, 6.085, 7.156], [6.625, 2.439, 6.36], [8.729, 0.652, 17.797], [2.768, 5.974, 14.271], [6.004, 3.742, 15.093], [3.079, 9.726, 17.775], [8.679, 6.265, 9.672], [2.793, 7.564, 11.133], [2.778, 10.134, 8.376], [9.951, 3.814, 14.991], [1.266, 2.675, 8.266], [3.678, 4.028, 8.577], [6.469, 0.862, 6.88], [1.547, 6.604, 10.943], [3.718, 7.219, 13.912], [7.775, 2.466, 12.466], [7.447, 4.266, 8.14], [7.717, 10.283, 6.824], [4.834, 8.659, 7.589], [3.55, 8.438, 5.296], [7.102, 0.384, 9.755], [1.484, 5.181, 6.986], [7.299, 7.582, 7.574], [3.858, 0.362, 12.195], [7.778, 9.459, 9.323], [9.272, 8.389, 12.458], [5.354, 0.035, 5.955], [3.901, 7.242, 12.296], [2.321, 7.546, 5.918], [9.858, 3.079, 18.8], [7.446, 4.073, 19.974], [3.532, 4.021, 23.555], [5.977, 7.516, 23.603], [7.035, 6.091, 17.096], [6.297, 5.764, 21.79], [7.414, 0.516, 22.07], [4.194, 3.952, 18.486], [3.576, 5.761, 21.594], [2.314, 7.386, 19.935], [7.555, 7.704, 19.936], [8.83, 9.263, 21.594], [7.414, 4.015, 22.076], [8.784, 7.516, 23.551], [3.53, 0.517, 23.546], [2.165, 7.513, 22.072], [5.972, 0.511, 23.595], [1.098, 9.18, 14.849], [7.393, 0.455, 19.908], [3.854, 1.108, 15.936], [1.976, 9.25, 19.371], [6.007, 9.353, 16.569], [8.778, 0.518, 23.547], [3.3, 6.474, 17.161], [1.796, 5.443, 16.108], [10.078, 5.764, 23.18], [4.718, 1.491, 18.49], [2.165, 4.015, 22.077], [4.83, 9.262, 23.174], [6.296, 2.266, 21.788], [1.05, 9.264, 21.792], [5.0, 2.866, 16.887], [0.821, 7.32, 15.71], [5.976, 4.011, 23.606], [6.86, 3.036, 17.654], [8.824, 2.269, 21.594], [4.827, 5.762, 23.182], [2.162, 0.516, 22.075], [3.575, 2.272, 21.596], [7.157, 5.885, 19.109], [7.417, 7.513, 22.076], [3.198, 2.333, 19.426], [1.046, 5.763, 21.785], [0.09, 9.276, 19.077], [6.688, 1.164, 15.764], [10.192, 4.792, 16.288], [7.422, 2.474, 14.434], [8.782, 4.021, 23.552], [3.578, 9.261, 21.59], [1.045, 2.264, 21.785], [2.302, 0.576, 20.048], [9.213, 5.997, 18.678], [2.091, 4.056, 20.006], [1.428, 0.134, 13.41], [8.006, 2.306, 19.015], [8.365, 8.578, 17.514], [10.077, 9.263, 23.181], [0.038, 4.778, 19.435], [0.727, 7.512, 23.602], [0.721, 0.516, 23.604], [4.827, 2.264, 23.181], [9.36, 2.316, 15.343], [0.725, 4.012, 23.602], [1.343, 5.407, 18.131], [3.534, 7.515, 23.544], [8.657, 9.363, 19.342], [10.076, 2.264, 23.179], [3.315, 5.729, 19.086], [5.19, 6.527, 19.026], [7.898, 10.106, 16.269], [6.301, 9.262, 21.782], [8.824, 5.766, 21.594], [9.514, 9.304, 14.995], [3.155, 8.661, 14.49], [8.353, 1.288, 10.176], [3.159, 3.804, 13.792], [10.119, 7.561, 10.608], [5.004, 4.616, 12.638], [6.668, 5.534, 13.986], [5.176, 7.062, 14.63], [5.578, 0.044, 19.221], [1.32, 0.042, 16.168], [3.327, 3.926, 15.967], [10.424, 1.733, 17.221], [5.268, 7.351, 16.937], [2.074, 1.845, 17.784], [5.133, 10.21, 14.733], [0.97, 3.962, 14.422], [9.177, 6.751, 16.529], [7.256, 9.611, 14.087]]}, "run_times": ["melt and quench of 2 cells with the learned potential PET-MAD, 64 runs (162 atoms): 1,920 to 5,790 s each on 4 vCPUs (AMD EPYC, Intel Xeon).", "r²SCAN relaxation, 128 runs (162 atoms): 92 to 1,271 s each on 16 vCPUs (AMD EPYC, Intel Xeon).", "HSE06 single point, 4 runs (162 atoms): 438 to 804 s each on 16 vCPUs (AMD EPYC, Intel Xeon)."]}